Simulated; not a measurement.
{"formula": "RbCdAlF6", "space_group": "Imma", "property": "orbital make-up of the electronic states", "method": {"name": "r²SCAN, with Löwdin's projections of the states", "program": "our DFT code", "known_error": "In our tests on 61 crystals, our DFT code and VASP agreed within 0.05 eV on a centre and 1 point on a share nine times in ten, but another choice of orbitals often changes a share by 10 to 60% of itself, and typically moves a centre by 0.1 eV, or by 0.3 for an early metal's d and 0.7 for a metal's p."}, "notes": ["Our DFT code projects the states on free atoms' orbitals, made orthogonal by Löwdin's method, and our own script averages over energy, so counts and shares are approximate.", "A shell's centre is the mean energy of the middle 80% of its filled states, over all its element's atoms, and its marks are the means around their 10% and 90% points. Its count includes its share of the bonds, so a formally empty shell has one too.", "What a shell has below the lowest energy that is counted, as in the 2s bands of N, O and F, is left out, so its count can be short.", "In our tests against measurement (in arXiv:1505.05245 and arXiv:2007.11150), r²SCAN put the d states of Zn and Cd 1.6 to 3.2 eV too high.", "Energies are from the valence-band top, and states are counted down to −12 eV, or −17 for Rb 4p and Cd 4d. A shell may have gaps between its marks, so its centre is a mean and needn't be a level. Weight in a distant band can pull a mark far out, and the centre too.", "The shares of the highest filled and the lowest empty state are means over any states that are degenerate with them. Those within 0.3 eV can differ, since a flatter band nearby can outweigh that state.", "These states are calculated without spin–orbit coupling, which would split Rb 4p.", "The remaining notes are on the crystal's structure and ground state.", "The gap of a halide in r²SCAN is typically 25 to 35% too narrow, by our tests."], "caution": "Some of these results are doubtful; see the notes after them.", "structure": {"cell": {"a": 7.183, "b": 7.478, "c": 9.969}, "sites": [["Rb", "4e", 0, 0.25, 0.5988], ["Cd", "4a", 0, 0, 0], ["Al", "4c", 0.25, 0.25, 0.25], ["F", "4e", 0, 0.25, 0.237], ["F", "4e", 0, 0.25, 0.89], ["F", "16j", 0.2422, 0.0807, 0.3777]], "relaxed_in": "r²SCAN", "starting_structure": "a calculated one from the Alexandria database"}, "values": {"filled_shells": {"Rb 4p": {"electrons_per_atom": 6.0, "centre_eV": -7.16, "lower_mark_eV": -7.2, "upper_mark_eV": -7.0}, "Cd 4d": {"electrons_per_atom": 10.0, "centre_eV": -4.8, "lower_mark_eV": -5.4, "upper_mark_eV": -2.3}, "Al 3p": {"electrons_per_atom": 0.5, "centre_eV": -3.81, "lower_mark_eV": -5.9, "upper_mark_eV": -1.9}, "F 2p": {"electrons_per_atom": 5.7, "centre_eV": -2.06, "lower_mark_eV": -4.6, "upper_mark_eV": -0.7}}, "shares_within_0.3_eV_of_the_valence_band_top_percent": {"F 2p": 77, "Cd 4d": 21, "the rest": 2}, "shares_within_0.3_eV_of_the_conduction_band_bottom_percent": {"F 2p": 8, "Al 3p": 1, "the rest": 91}, "shares_of_the_highest_filled_state_percent": {"F 2p": 77, "Cd 4d": 21, "the rest": 2}, "shares_of_the_lowest_empty_state_percent": {"F 2p": 6, "the rest": 94}}, "ground_state": {"method": "r²SCAN", "program": "our DFT code", "energy_above_hull_meV_per_atom": 8, "magnetic_order": "none"}, "notes_on_the_results": {"notes": ["The highest energy at which Rb 4p holds most of the states is −6.99 eV, and the next band begins 0.65 eV above that.", "The rest of the states lies in shells that aren't named, such as most elements' outer s, or in no orbital, as between the atoms. At the conduction-band bottom it is so large that the named shells are a poor description. Most metals' empty p shells aren't projected on, so their neighbours' counts and shares take in part of that weight.", "The remaining notes are on the crystal's structure and ground state.", "The crystal lies 8 meV per atom above another structure of this formula, one built by analogy with a form of RbCuAlF₆, in space group Pnma."]}, "run_times": {"this_property": ["Our DFT code, r²SCAN single point with density of states (18 atoms, 5×5×5 k-mesh, 10×10×10 k-mesh for the density of states): 35 s on 16 vCPUs (Intel Xeon)."]}}